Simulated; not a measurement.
{"formula": "TmPt3", "space_group": "Pm-3m", "property": "relaxed structure and ground state", "method": {"name": "RPBE", "program": "our DFT code", "in_general": "The crystal is relaxed with density functional theory in our DFT code, a plane-wave PAW code, using RPBE, a GGA functional, with spin. DFT starts from a learned potential's guess (PET-MAD or PET-OMat) where that lies near the starting structure, and from the starting structure too where the guess goes far. A few collinear magnetic orders are tried wherever a moment survives, and the relaxation keeps the starting symmetry unless such an order lowers it. All this is at 0 K, for perfectly ordered crystals, without zero-point energy, spin–orbit coupling, a Hubbard U or long-range dispersion forces.", "caveats": ["Holding 4f in the core can leave false steps in formation energy against La and Lu, which keep it in the valence. We haven't measured them in RPBE. A frozen 4f shell overstates the lanthanides' contraction. In our r²SCAN tests against measured cells, insulators' volumes were typically 2% too large with Pr or Nd and 1 to 2% too small with Dy to Tm, against 0.5% too large with Y, La or Lu.", "Our PAW files hold the 4f electrons of Tm in the core, as those of a trivalent ion, so its 4f moments and levels are left out unless a method treats that shell by name."]}, "notes": ["Tm is calculated as trivalent, with its 4f electrons held in the core, so their moment and levels are left out. Its PAW file is pslibrary's, regenerated by Quantum ESPRESSO 7.5's atomic code with an added f projector that was set by agreement with VASP.", "Holding 4f in the core can leave false steps in formation energy against La and Lu, which keep it in the valence. We haven't measured them in RPBE. A frozen 4f shell overstates the lanthanides' contraction. In our r²SCAN tests against measured cells, insulators' volumes were typically 2% too large with Pr or Nd and 1 to 2% too small with Dy to Tm, against 0.5% too large with Y, La or Lu."], "values": {"volume_Å3_per_atom": 17.47, "density_g_per_cm3": 17.92, "formation_energy_eV_per_atom": -1.04, "band_gap_eV": 0.0, "magnetic_order_without_4f_moments": "none"}, "structure": {"cell": {"a": 4.119}, "sites": [["Tm", "1a", 0, 0, 0], ["Pt", "3c", 0, 0.5, 0.5]], "relaxed_in": "RPBE", "starting_structure": "a measured one from the Crystallography Open Database", "before_relaxation": {"space_group": "Pm-3m", "cell": {"a": 4.04}, "sites": [["Tm", "1a", 0, 0, 0], ["Pt", "3c", 0, 0.5, 0.5]]}}, "measured": ["Measured at an unlisted temperature: a = 4.040 Å (Erdmann and Keller, Journal of Solid State Chemistry 7, 40, 1973; COD 1523571). The relaxed volume is 6.0% larger."], "notes_on_the_results": {"notes": ["Relaxed TmPt₃: space group Pm-3m, 4 atoms in the primitive cell, 17.47 Å³ per atom, 17.92 g/cm³", "Neighbours: Tm has 12 Pt at 2.91 Å [cuboctahedron]. Pt has 4 Tm at 2.91 Å and 8 Pt at 2.91 Å [cuboctahedron].", "Formation energy: −1.040 eV per atom, from hcp Tm (space group P6_3/mmc) and fcc Pt (space group Fm-3m).", "Magnetism: no moments. No lower state came from starting with parallel spins. Tm's 4f moment is left out, since its 4f electrons are held in the core.", "Band gap (RPBE): none, so it is a metal. The density of states at the Fermi level, averaged over about 0.1 eV, is 0.82 per eV per atom."]}, "run_times": {"this_calculation": ["Our DFT code, RPBE single point, 4 runs (4 atoms): from 1 s (500 k-points, light settings) to 3 s (128 k-points, spin-polarised) on 4 vCPUs (AMD EPYC), summing to 8 s.", "Our DFT code, RPBE relaxation, 2 runs (4 atoms): 6 s (3,456 k-points, 2 steps) and 16 s (9×9×9 k-mesh, 8 steps) on 4 vCPUs (AMD EPYC).", "Our DFT code, RPBE single point with band energies (4 atoms, 686 k-points, bands at 118 k-points): 3 s on 4 vCPUs (AMD EPYC).", "Together these used 2.2 vCPU-minutes."]}}